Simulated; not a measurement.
{"formula": "TmCo4B", "space_group": "P6/mmm", "property": "plasma frequency and Fermi velocity", "method": {"name": "r²SCAN", "program": "Our DFT code and BoltzTraP2 26.3.1", "known_error": "In our tests on 28 metals, its plasma frequencies missed the measured ones by 13% in the median and were mostly too high, most of all in the magnets Fe and FeSn, at 1.7 and 2.6 times the measured."}, "notes": ["BoltzTraP2 interpolated the bands from 1686 irreducible k-points. The sums over the Fermi surface are at 300 K, without spin–orbit coupling. The plasma frequency is Drude's, unscreened. All electrons are taken to have one mean free path λ, which isn't calculated. Correlations that make electrons heavier are left out.", "These are the figures of the magnetic order that is given, and can change much with that order.", "The remaining notes are on the crystal's structure and ground state.", "Tm is calculated as trivalent, with its 4f electrons held in the core, so their moment and levels are left out. Its PAW file is pslibrary's, regenerated with an added f projector that was set by agreement with VASP.", "r²SCAN puts the magnetic metals Cr, Fe and Co too low in energy beside many of their compounds, so one that has been made can seem unstable, most of all where that element is among its competing phases.", "r²SCAN can give a metal moments that are too large, or that the real one lacks, and can choose the wrong order."], "caution": "The crystal's structure or ground state is in some doubt; see the notes after the results.", "values": {"plasma_frequency_eV": 3.4, "rms_fermi_velocity_1e5_m_per_s": 3.06, "resistivity_times_mean_free_path_1e-16_ohm_m2": 15.6, "lowest_plasma_frequency_eV": 2.95, "highest_plasma_frequency_eV": 4.16, "resistivity_times_mean_free_path_along_best_axis_1e-16_ohm_m2": 13.9, "resistivity_times_mean_free_path_along_worst_axis_1e-16_ohm_m2": 16.6, "spin_polarisation_of_current_percent": 46}, "structure": {"cell": {"a": 4.97, "c": 6.744}, "sites": [["Tm", "1a", 0, 0, 0], ["Tm", "1b", 0, 0, 0.5], ["Co", "2c", "1/3", "2/3", 0], ["Co", "6i", 0.5, 0, 0.2856], ["B", "2d", "1/3", "2/3", 0.5]], "relaxed_in": "r²SCAN", "starting_structure": "a calculated one from the Materials Project"}, "ground_state": {"method": "r²SCAN", "program": "our DFT code", "energy_above_hull_meV_per_atom": 46, "magnetic_order_without_4f_moments": "ferromagnetic", "kind_of_order_is_decided_in_this_method": false}, "notes_on_the_results": {"notes": ["The plasma frequency is 2.95 eV in the ab plane and 4.16 along c, with a root mean square of 3.40.", "The resistivity times λ is 16.6 × 10⁻¹⁶ Ω m² in the ab plane and 13.9 along c, with a harmonic mean of 15.6.", "The mean plasma frequency is 2.90 eV for the majority spin and 1.77 eV for the minority spin, which add in squares. In these sums the two spins have 0.20 and 0.37 states per eV and atom, with root-mean-square velocities of 4.40 and 1.98 × 10⁵ m/s. With one relaxation time, the current's spin polarisation is 46%, in favour of the majority spin.", "The remaining notes are on the crystal's structure and ground state.", "The magnetic order is undecided, since no other order was obtained on this structure.", "A distortion to a lower symmetry strains the crystal by up to 1.3% and shifts atoms by up to 0.04 Å, which is averaged out in the structure that is given."]}, "run_times": {"this_property": ["Our DFT code, r²SCAN single point with band energies, 11 runs (12 atoms, 800 k-points, spin-polarised): from 35 s (bands at 90 k-points) to 52 s (bands at 246 k-points) on 16 vCPUs (AMD EPYC), summing to 8.1 min.", "BoltzTraP2, band interpolation and Boltzmann transport, 4 runs (12 atoms, 19 bands): from 15 s (594 irreducible k-points) to 24 s (1,686 irreducible k-points) on 4 vCPUs (Intel Xeon), summing to 73 s.", "Together these used 2.2 vCPU-hours."]}}